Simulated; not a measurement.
{"formula": "K2NiTeO6", "space_group": "R3", "property": "orbital make-up of the electronic states", "method": {"name": "r²SCAN+U (U = 2.4 eV on Ni), with Löwdin's projections of the states", "program": "our DFT code", "known_error": "In our tests on eleven compounds of Cr to Ni, VASP's U, which acts on other orbitals than our DFT code's, gave the d states 1 to 9 points more of the valence edge, in one made the lowest empty state another band's, and moved the d states' centre up by up to 0.4 eV and the anion's p down by up to 0.6 in the five where those were compared, while another choice of orbitals often changes a share by 10 to 60% of itself."}, "notes": ["Our DFT code projects the states on free atoms' orbitals, made orthogonal by Löwdin's method, and our own script averages over energy, so counts and shares are approximate.", "A shell's centre is the mean energy of the middle 80% of its filled states, over all its element's atoms, and its marks are the means around their 10% and 90% points. Its count includes its share of the bonds, so a formally empty shell has one too.", "What a shell has below the lowest energy that is counted, as in the 2s bands of N, O and F, is left out, so its count can be short.", "Energies are from the valence-band top, and states are counted down to −12 eV, or −17 for K 3p and Te 5s. A shell may have gaps between its marks, so its centre is a mean and needn't be a level. Weight in a distant band can pull a mark far out, and the centre too.", "The U lowers the filled states of the shell that it acts on and raises the empty ones, so these figures depend on its size.", "The shares of the highest filled and the lowest empty state are means over any states that are degenerate with them. Those within 0.3 eV can differ, since a flatter band nearby can outweigh that state.", "The rest of the states lies in shells that aren't named, such as most elements' outer s, or in no orbital, as between the atoms. Most metals' empty p shells aren't projected on, so their neighbours' counts and shares take in part of that weight.", "These states are calculated without spin–orbit coupling, which would split Te 5p.", "The remaining notes are on the crystal's structure and ground state.", "In a compound of low-spin Fe, Co or Ni without moments, the gap in r²SCAN+U can be too wide as well as too narrow."], "structure": {"cell": {"a": 5.129, "c": 18.313}, "sites": [["K", "3a", 0, 0, 0], ["K", "3a", 0, 0, 0.2876], ["Ni", "3a", 0, 0, 0.4769], ["Te", "3a", 0, 0, 0.8081], ["O", "9b", 0.0036, 0.3906, 0.2014], ["O", "9b", 0.0087, 0.6153, 0.0837]], "relaxed_in": "r²SCAN+U (U = 2.4 eV on Ni)", "starting_structure": "a calculated one from the Open Quantum Materials Database"}, "values": {"filled_shells": {"K 3p": {"electrons_per_atom": 5.9, "centre_eV": -11.47, "lower_mark_eV": -12.0, "upper_mark_eV": -11.1}, "Ni 3d": {"electrons_per_atom": 8.0, "centre_eV": -3.18, "lower_mark_eV": -5.0, "upper_mark_eV": -0.7}, "Te 5s": {"electrons_per_atom": 0.7, "centre_eV": -8.77, "lower_mark_eV": -9.2, "upper_mark_eV": -7.4}, "Te 5p": {"electrons_per_atom": 1.2, "centre_eV": -4.74, "lower_mark_eV": -5.4, "upper_mark_eV": -2.3}, "O 2p": {"electrons_per_atom": 5.0, "centre_eV": -2.04, "lower_mark_eV": -5.2, "upper_mark_eV": -0.3}}, "shares_within_0.3_eV_of_the_valence_band_top_percent": {"O 2p": 83, "Ni 3d": 15, "the rest": 2}, "shares_within_0.3_eV_of_the_conduction_band_bottom_percent": {"Ni 3d": 47, "O 2p": 45, "Te 5p": 2, "the rest": 5}, "shares_of_the_highest_filled_state_percent": {"O 2p": 76, "Ni 3d": 22, "the rest": 2}, "shares_of_the_lowest_empty_state_percent": {"Ni 3d": 48, "O 2p": 44, "Te 5p": 3, "the rest": 6}}, "ground_state": {"method": "r²SCAN+U", "program": "our DFT code", "energy_above_hull_meV_per_atom": 61, "magnetic_order": "none"}, "notes_on_the_results": {"notes": ["The highest energy at which K 3p holds most of the states is −11.03 eV, and the next band begins 1.70 eV above that."]}, "run_times": {"this_property": ["Our DFT code, r²SCAN+U single point with density of states (10 atoms, 6×6×6 k-mesh, 13×13×13 k-mesh for the density of states): 43 s on 16 vCPUs (Intel Xeon)."]}}